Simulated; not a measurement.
{"material": "amorphous SiO₂/largely crystalline HfO₂ with an oxide layer of 75% Dy and 25% Sr", "family": "dipole layers between amorphous silica and largely crystalline hafnia", "design": {"dopant": "Dy", "codopant": "Sr", "share": 25}, "added_cations_1e14_per_cm2": {"Dy": 5.44, "Sr": 1.81}, "method": "Learned potentials made this structure. NEP89 quenched the two films, and PET-MAD relaxed them, and then, with every mass set to 25 u, melted the middle of the stack at 5000 K, held it at 3200 K for 4.5 ps, cooled it to 1400 K in 9 ps and then to 100 K, and relaxed it. r²SCAN in our DFT code at 500 eV (PAW, Γ point, dipole correction) then relaxed it for up to 12 steps, towards 0.12 eV/Å. Atoms tagged 0 stayed where the potentials put them, and those tagged 2 moved as one body. The undoped stacks' and crystalline oxides' values were calculated beforehand in our DFT code, with the same PAW files. A threshold shift is the vacuum step of a blank, which is the same stack with a layer of HfO₂, less this stack's. The learned potential is poor for open 4f shells, so it melted Y in place of Dy, and only the DFT relaxation tells the two apart. There Dy is trivalent, with its 4f electrons held in the core, so their levels are left out of the gap.", "check_against_measurements": "This method missed its check: for six elements, differences between mean shifts were 0.32 V off, where 0.25 was allowed and predicting no change gives 0.44. That supports a large change's direction, and not its size. The other quantities are unchecked. Measured with Dy alone, in other stacks: about −0.25 V from a 1 nm cap, of which an unknown share reached the interface (Van Elshocht et al., Journal of Vacuum Science and Technology B 27, 209, 2009). Measured with Sr alone, in other stacks: the most negative of five caps of unknown dose (Kirsch et al., Applied Physics Letters, 2008), whose shifts were 0.25 to 0.6 V in size (Sivasubramani et al., VLSI Symposium 2007).", "limits": "There is no silicon channel, gate metal or fixed charge, and the layer was put at the interface by hand. The potentials have no explicit long-range electrostatics. PET-MAD's energies favour large dipoles more than r²SCAN's do, so it probably exaggerates differences between layers. The slab's free faces can set its gap. The melt's height is fixed by an assumed volume for each oxide, which the added thickness mostly repeats.", "note": "This is one small glass. Its step scatters from glass to glass by 0.6 to 1.2 V, depending on the layer, so only the mean of many is a prediction. A state's shares are as our DFT code divides it among the atoms, and another division would give other shares.", "caution": "Some of these results are doubtful; see the notes after them.", "zero_of_the_shifts": "The blank only adds HfO₂ to HfO₂, which should shift nothing, yet its vacuum step lies 0.26 ± 0.05 V from that of the stack with no layer, for an unknown cause. So the zero of these shifts is unsure by about that much, and those from the blank were mostly more negative than the measured ones.", "threshold_shift_of_all_cells_V": {"mean": -0.654, "standard_error": 0.077, "cells": 128, "mean_from_the_stack_with_no_layer": -0.39}, "r2SCAN": {"vacuum_step_hafnia_less_silica_eV": -0.998, "slab_gap_eV": 3.868, "highest_filled_state_shares": {"O": 0.93, "Si": 0.04, "Hf": 0.0, "Dy": 0.0, "Sr": 0.03}, "lowest_empty_state_shares": {"O": 0.42, "Si": 0.0, "Hf": 0.57, "Dy": 0.0, "Sr": 0.0}, "threshold_shift_V": -0.683, "largest_force_left_eV_per_angstrom": 0.118, "dopants": {"Dy": {"effective_coordination_number": 5.26, "oxygen_bond_angstrom": 2.27, "share_of_its_oxygens_on_Si": 0.47, "share_of_its_oxygens_on_Hf": 0.67}, "Sr": {"effective_coordination_number": 4.67, "oxygen_bond_angstrom": 2.476, "share_of_its_oxygens_on_Si": 0.7, "share_of_its_oxygens_on_Hf": 0.3}}, "Si_O_Si_bridges": 39, "oxygens_on_one_Si": 18, "O_O_bonds": 0}, "structure_from_the_learned_potentials": {"cell_angstrom": [10.5, 10.5, 29.0], "elements": "O O Si O O Si O Si Si O O O Si O O O O O O O O O O Si O O O O O Si Si O Si Si O O O O Si O O O O Si Si O Si Si Si O O Si Si O Si O O O Si O O O Si O Si O O Si O O O Si O O Hf O O O Hf O Hf O O O O O O Hf O O Hf O O O O O Hf O Hf O Hf O Hf O Hf Hf O Hf Hf Hf O Hf O O Hf O O Hf O Hf O Hf O O O O O O O O Hf Hf O Hf O O O O Hf O Hf O O O O Dy Dy Dy Dy Sr O O Sr O Dy Dy O O O O O O O", "tags": "1011100100000111101111000110011001011110001000101000001011010010000110101212212112111221121111211222112222122221212121221122122111121112222112121111111111111111111", "positions_angstrom": [[6.628, 6.817, 10.859], [4.267, 9.809, 8.661], [3.258, 0.88, 11.963], [1.125, 6.683, 13.021], [1.802, 0.593, 12.613], [1.011, 0.326, 6.614], [6.202, 9.382, 6.741], [8.602, 10.133, 12.324], [4.406, 6.244, 7.083], [1.91, 1.123, 5.512], [3.037, 5.492, 7.473], [6.726, 3.792, 5.053], [10.164, 8.204, 6.501], [1.154, 6.417, 9.773], [8.834, 2.735, 13.981], [4.278, 10.32, 12.734], [8.535, 3.229, 11.374], [7.624, 4.59, 7.471], [1.989, 9.018, 10.289], [7.588, 0.368, 13.386], [9.424, 5.092, 13.068], [3.136, 0.782, 10.298], [8.337, 10.475, 7.731], [10.288, 6.881, 9.043], [7.386, 8.302, 8.78], [1.972, 3.95, 9.222], [9.281, 0.725, 11.308], [5.408, 3.419, 7.335], [9.9, 5.67, 8.037], [3.809, 9.875, 14.286], [7.824, 1.497, 14.53], [10.489, 1.35, 7.319], [3.357, 1.663, 6.039], [1.945, 5.12, 10.382], [8.288, 2.269, 6.4], [1.014, 4.469, 11.562], [3.391, 5.497, 10.913], [3.977, 9.9, 17.964], [7.72, 7.823, 10.329], [9.252, 4.658, 5.549], [2.946, 2.609, 7.32], [0.332, 9.541, 5.888], [0.759, 8.445, 15.819], [2.288, 4.052, 7.649], [7.985, 3.82, 6.081], [8.599, 2.178, 9.035], [8.243, 1.813, 10.604], [4.647, 9.438, 7.12], [2.695, 10.008, 9.288], [0.233, 6.815, 5.866], [1.908, 10.267, 7.838], [6.268, 4.406, 8.324], [8.918, 1.454, 7.638], [4.84, 5.424, 5.717], [0.538, 5.167, 12.945], [10.433, 8.205, 8.115], [3.17, 0.654, 15.021], [6.144, 3.895, 9.811], [7.622, 9.087, 7.395], [9.216, 7.146, 10.21], [4.16, 0.255, 6.267], [5.475, 5.844, 8.291], [8.41, 3.854, 12.836], [4.175, 7.852, 6.873], [10.364, 5.351, 6.505], [8.543, 8.26, 6.342], [1.026, 4.237, 6.648], [5.233, 9.662, 16.921], [6.514, 2.331, 14.973], [4.233, 2.712, 5.123], [6.802, 1.201, 10.698], [5.255, 3.833, 5.738], [6.658, 5.018, 16.463], [6.715, 0.712, 23.887], [8.425, 2.003, 19.992], [6.718, 4.211, 23.896], [1.464, 0.71, 23.887], [10.083, 6.33, 17.978], [2.76, 9.452, 23.518], [2.24, 6.177, 16.596], [9.508, 9.318, 15.485], [9.485, 2.459, 22.127], [5.279, 0.307, 20.246], [9.651, 2.476, 18.572], [2.777, 1.392, 19.367], [9.157, 7.711, 23.939], [6.763, 5.958, 21.935], [4.781, 1.376, 18.595], [2.414, 4.403, 19.375], [6.76, 9.461, 21.929], [3.625, 5.947, 19.97], [10.437, 0.835, 20.314], [5.054, 7.766, 20.32], [1.063, 9.448, 18.618], [6.764, 2.468, 21.933], [10.319, 4.23, 20.326], [5.736, 4.231, 14.885], [1.512, 5.956, 21.935], [2.762, 2.455, 23.521], [6.716, 7.713, 23.888], [6.055, 4.389, 18.531], [6.9, 4.348, 13.137], [8.011, 9.458, 23.513], [4.232, 9.454, 22.127], [0.098, 0.709, 22.413], [8.012, 2.457, 23.517], [9.269, 8.991, 17.558], [8.012, 5.958, 23.52], [2.761, 5.953, 23.522], [0.097, 7.708, 22.414], [3.905, 7.705, 23.945], [2.982, 4.399, 17.292], [3.91, 4.204, 23.947], [7.99, 0.103, 19.696], [5.346, 7.706, 22.417], [2.538, 7.423, 19.162], [4.234, 5.956, 22.134], [9.731, 9.437, 19.475], [1.464, 7.705, 23.89], [0.101, 4.209, 22.417], [4.757, 5.64, 13.74], [6.481, 9.093, 19.739], [9.156, 0.706, 23.938], [9.483, 9.46, 22.122], [5.163, 4.499, 20.33], [3.904, 0.7, 23.94], [1.514, 2.465, 21.934], [4.469, 5.693, 18.173], [4.562, 3.152, 17.731], [5.96, 0.577, 17.186], [9.396, 5.99, 19.858], [5.351, 4.208, 22.421], [8.074, 7.892, 19.635], [1.178, 2.654, 19.382], [9.789, 9.487, 13.282], [4.237, 2.458, 22.134], [1.51, 9.456, 21.931], [9.16, 4.207, 23.941], [5.346, 0.706, 22.415], [7.784, 5.322, 18.929], [1.102, 7.626, 17.593], [1.467, 4.208, 23.895], [10.468, 7.696, 20.338], [9.484, 5.958, 22.131], [1.449, 3.083, 17.365], [2.831, 6.385, 14.453], [1.28, 8.89, 12.374], [5.427, 5.277, 11.54], [2.516, 2.485, 14.134], [5.118, 1.747, 9.361], [6.174, 8.545, 17.704], [1.226, 4.372, 14.203], [9.738, 3.283, 16.362], [2.883, 8.563, 13.935], [2.842, 9.56, 19.857], [7.838, 7.132, 17.248], [8.807, 0.826, 15.652], [8.271, 7.89, 15.349], [7.892, 9.006, 11.428], [6.721, 2.518, 19.063], [4.926, 9.267, 15.379], [3.705, 2.392, 12.343], [3.725, 3.949, 15.396]]}, "structure_after_r2SCAN": {"cell_angstrom": [10.5, 10.5, 29.0], "elements": "O O Si O O Si O Si Si O O O Si O O O O O O O O O O Si O O O O O Si Si O Si Si O O O O Si O O O O Si Si O Si Si Si O O Si Si O Si O O O Si O O O Si O Si O O Si O O O Si O O Hf O O O Hf O Hf O O O O O O Hf O O Hf O O O O O Hf O Hf O Hf O Hf O Hf Hf O Hf Hf Hf O Hf O O Hf O O Hf O Hf O Hf O O O O O O O O Hf Hf O Hf O O O O Hf O Hf O O O O Dy Dy Dy Dy Sr O O Sr O Dy Dy O O O O O O O", "tags": "1011100100000111101111000110011001011110001000101000001011010010000110101212212112111221121111211222112222122221212121221122122111121112222112121111111111111111111", "positions_angstrom": [[6.652, 6.631, 10.727], [4.267, 9.809, 8.661], [3.038, 0.841, 11.87], [0.809, 6.562, 12.865], [1.591, 0.462, 12.5], [1.011, 0.326, 6.614], [6.202, 9.382, 6.741], [8.441, 10.045, 12.172], [4.406, 6.244, 7.083], [1.91, 1.123, 5.512], [3.037, 5.492, 7.473], [6.726, 3.792, 5.053], [10.164, 8.204, 6.501], [1.162, 6.426, 9.76], [8.642, 2.616, 13.984], [4.105, 10.234, 12.47], [8.548, 3.062, 11.361], [7.624, 4.59, 7.471], [2.03, 8.946, 10.23], [7.447, 0.328, 13.19], [9.097, 4.994, 13.054], [2.985, 0.826, 10.204], [8.337, 10.475, 7.731], [10.288, 6.881, 9.043], [7.386, 8.302, 8.78], [2.03, 3.968, 9.239], [9.201, 0.548, 11.133], [5.408, 3.419, 7.335], [9.9, 5.67, 8.037], [3.69, 9.666, 13.98], [7.648, 1.322, 14.462], [10.489, 1.35, 7.319], [3.357, 1.663, 6.039], [1.79, 5.074, 10.436], [8.288, 2.269, 6.4], [0.633, 4.419, 11.38], [3.115, 5.423, 11.273], [3.824, 9.65, 17.464], [7.678, 7.74, 10.287], [9.252, 4.658, 5.549], [2.946, 2.609, 7.32], [0.332, 9.541, 5.888], [0.635, 8.345, 15.417], [2.288, 4.052, 7.649], [7.985, 3.82, 6.081], [8.599, 2.178, 9.035], [8.195, 1.71, 10.537], [4.647, 9.438, 7.12], [2.684, 9.991, 9.26], [0.233, 6.815, 5.866], [1.908, 10.267, 7.838], [6.268, 4.406, 8.324], [8.918, 1.454, 7.638], [4.84, 5.424, 5.717], [0.206, 5.062, 12.811], [10.433, 8.205, 8.115], [3.058, 0.387, 14.824], [6.091, 3.859, 9.794], [7.622, 9.087, 7.395], [9.234, 7.182, 10.223], [4.16, 0.255, 6.267], [5.475, 5.844, 8.291], [8.207, 3.665, 12.781], [4.175, 7.852, 6.873], [10.364, 5.351, 6.505], [8.543, 8.26, 6.342], [1.026, 4.237, 6.648], [5.114, 9.389, 16.489], [6.304, 2.116, 14.846], [4.233, 2.712, 5.123], [6.738, 1.138, 10.598], [5.255, 3.833, 5.738], [6.567, 4.813, 16.105], [6.536, 0.494, 23.383], [8.304, 1.822, 19.429], [6.539, 3.994, 23.392], [1.285, 0.492, 23.383], [9.884, 5.986, 17.465], [2.58, 9.235, 23.014], [2.013, 6.005, 16.15], [9.315, 9.093, 15.163], [9.306, 2.242, 21.624], [5.072, 0.099, 19.747], [9.498, 2.321, 18.004], [2.611, 1.18, 18.822], [8.978, 7.494, 23.435], [6.584, 5.741, 21.431], [4.618, 1.169, 18.073], [2.228, 4.195, 18.895], [6.581, 9.244, 21.426], [3.457, 5.774, 19.499], [10.248, 0.672, 19.809], [4.846, 7.581, 19.826], [0.906, 9.277, 18.223], [6.585, 2.25, 21.429], [10.134, 3.987, 19.833], [5.506, 3.986, 14.643], [1.333, 5.738, 21.431], [2.583, 2.238, 23.017], [6.537, 7.495, 23.384], [5.884, 4.142, 18.092], [6.639, 4.009, 12.899], [7.832, 9.241, 23.009], [4.053, 9.237, 21.624], [-0.081, 0.492, 21.909], [7.833, 2.24, 23.013], [9.212, 8.579, 17.202], [7.833, 5.741, 23.016], [2.582, 5.736, 23.018], [-0.082, 7.491, 21.91], [3.726, 7.488, 23.441], [2.802, 4.275, 16.856], [3.731, 3.986, 23.443], [7.842, -0.099, 19.165], [5.167, 7.488, 21.913], [2.344, 7.209, 18.685], [4.055, 5.738, 21.63], [9.589, 9.228, 19.071], [1.285, 7.488, 23.386], [-0.078, 3.991, 21.914], [4.802, 5.609, 13.61], [6.333, 8.911, 19.248], [8.978, 0.488, 23.434], [9.304, 9.242, 21.618], [4.949, 4.26, 19.85], [3.726, 0.483, 23.436], [1.335, 2.248, 21.43], [4.309, 5.495, 17.711], [4.422, 2.955, 17.161], [5.888, 0.267, 16.821], [9.222, 5.755, 19.384], [5.172, 3.99, 21.917], [7.877, 7.655, 19.224], [1.027, 2.43, 18.828], [9.632, 9.365, 13.078], [4.058, 2.241, 21.63], [1.331, 9.239, 21.427], [8.981, 3.989, 23.437], [5.167, 0.488, 21.911], [7.608, 5.042, 18.538], [0.856, 7.461, 17.159], [1.288, 3.991, 23.391], [10.313, 7.448, 19.826], [9.306, 5.741, 21.627], [1.328, 2.879, 16.804], [2.72, 6.104, 14.01], [1.11, 8.731, 12.21], [5.317, 5.242, 11.47], [2.117, 2.203, 14.133], [5.034, 1.744, 9.336], [6.012, 8.249, 17.267], [0.901, 4.205, 14.013], [9.648, 3.762, 16.03], [2.79, 8.342, 13.6], [2.752, 9.331, 19.373], [7.621, 6.836, 16.817], [8.592, 0.506, 15.487], [8.119, 7.628, 14.963], [7.64, 8.918, 11.379], [6.528, 2.278, 18.582], [4.888, 9.037, 14.936], [3.405, 2.324, 12.384], [3.457, 3.856, 14.944]]}, "notes_on_the_results": {"known_limit": "Where our DFT code holds a lanthanide's 4f shell in the core, it uses pslibrary's PAW files with an added f projector. That projector was set by agreement with VASP, so a repeat in VASP isn't wholly independent. "}, "run_times": ["melt and quench of 2 cells with the learned potential PET-MAD, 64 runs (163 atoms): 3,008 to 5,317 s each on 4 vCPUs (AMD EPYC, Intel Xeon).", "r²SCAN relaxation in our DFT code, 128 runs (163 atoms): 132 to 800 s each on 16 vCPUs (AMD EPYC, Intel Xeon).", "HSE06 single point in our DFT code, 4 runs (163 atoms): 485 to 1,202 s each on 16 vCPUs (AMD EPYC, Intel Xeon)."]}